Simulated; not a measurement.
{"formula": "CaMg4Zn2", "space_group": "P4_2/mnm", "property": "electric field gradients and quadrupole couplings", "method": {"name": "r²SCAN", "program": "dft", "known_error": "In our tests on 74 crystals, 83 quadrupole couplings of various elements lay typically 10% from the measured ones, and within 25% four times in five, though small ones can be far off."}, "notes": ["The gradients are for atoms at rest. Vzz is the tensor's principal value of largest size. A coupling is the size of eQVzz/h, for the isotope's tabulated quadrupole moment Q (Stone, IAEA, INDC(NDS)-0833, 2021)."], "caution": "Some of these results are doubtful; see the notes after them.", "structure": {"cell": {"a": 8.308, "c": 4.525}, "sites": [["Ca", "2a", 0, 0, 0], ["Mg", "8i", 0.1589, 0.5925, 0], ["Zn", "4f", 0.2819, 0.2819, 0]], "relaxed_in": "r²SCAN", "starting_structure": "a calculated one from the Alexandria database"}, "values": {"sites": {"Ca": {"Vzz_1e21_V_per_m2": 0.55, "asymmetry": 0.08, "isotope": "43Ca", "quadrupole_coupling_size_MHz": 0.54, "highest_NQR_line_MHz": 0.116}, "Mg": {"Vzz_1e21_V_per_m2": 0.75, "asymmetry": 0.05, "isotope": "25Mg", "quadrupole_coupling_size_MHz": 3.61, "highest_NQR_line_MHz": 1.08}, "Zn": {"Vzz_1e21_V_per_m2": -2.39, "asymmetry": 0.79, "Vzz_axis": "along c", "isotope": "67Zn", "quadrupole_coupling_size_MHz": 7.05, "highest_NQR_line_MHz": 1.93}}}, "ground_state": {"method": "r²SCAN", "program": "dft", "energy_above_hull_meV_per_atom": 17, "magnetic_order": "none"}, "notes_on_the_results": {"notes": ["At Ca and Mg, a coarser mesh of k-points may change the gradient by up to a quarter, or by 0.04 × 10²¹ V/m² where it is small."]}, "run_times": {"this_property": ["r²SCAN single point with electric field gradients (14 atoms, 576 k-points): 13 s on 16 vCPUs (Intel Xeon).", "r²SCAN single point with electric field gradients (14 atoms, 300 k-points): 20 s on 4 vCPUs (AMD EPYC).", "Together these used 4.8 vCPU-minutes."]}}